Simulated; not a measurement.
{"material": "amorphous Ta₇₁Zr₁₈Al₆Si₅ oxide", "nominal_atomic_percent": {"Al": 1.8, "O": 69.92, "Si": 1.5, "Ta": 21.35, "Zr": 5.41}, "how_its_cells_were_made": "The learned potential PET-MAD-S 1.6 cooled 6 melts of about 102 atoms (starting temperature 4200 to 4400 K) at 92 to 96 K/ps, with its pressure corrected to DFT's, to 45% of their starting temperature, and then to 300 K in a few ps. VASP, in r²SCAN+rVV10 without spin, then relaxed each glass's atoms and volume at 0 K. Springs kept the hot anions from pairing. So fast a quench leaves more disorder than a real glass has, and the composition may really crystallise or unmix.", "cell": "Number 4 of 6. One cell's values scatter about the glass's.", "atoms_in_the_cell": {"Al": 1, "O": 68, "Si": 2, "Ta": 21, "Zr": 5}, "structure": {"method": "A learned potential's quench, last relaxed in r²SCAN+rVV10 by our DFT code.", "cubic_cell_side_angstrom": 10.863, "positions_angstrom": {"Al": [[8.47, 8.77, 10.47]], "O": [[7.21, 8.61, 9.0], [1.05, 3.18, 6.21], [3.82, 3.94, 5.44], [4.23, 3.2, 8.05], [5.5, 10.48, 7.29], [6.17, 1.47, 9.3], [3.89, 0.02, 3.68], [3.05, 5.91, 7.44], [8.38, 3.23, 4.38], [4.92, 9.68, 9.99], [1.39, 5.47, 2.36], [8.18, 6.25, 8.14], [0.02, 0.76, 8.65], [9.38, 1.94, 6.66], [3.22, 8.14, 0.03], [9.56, 4.62, 6.67], [9.08, 5.57, 10.58], [1.76, 9.13, 3.2], [0.8, 7.13, 4.9], [2.07, 3.48, 8.62], [7.35, 7.57, 0.42], [10.49, 3.37, 9.37], [1.22, 9.97, 0.24], [5.09, 6.87, 9.64], [5.87, 1.3, 4.84], [3.3, 1.19, 6.2], [5.9, 7.51, 6.64], [2.55, 2.22, 2.86], [7.92, 3.69, 8.82], [10.55, 4.98, 4.44], [10.33, 9.39, 3.83], [0.42, 10.52, 6.14], [4.27, 2.48, 0.63], [6.04, 0.73, 2.02], [7.45, 10.28, 0.01], [5.5, 4.18, 10.02], [3.48, 10.86, 1.07], [0.15, 8.14, 6.94], [6.51, 2.89, 6.61], [3.63, 7.24, 2.06], [8.45, 0.32, 3.08], [2.65, 0.84, 9.3], [3.43, 5.04, 0.41], [8.25, 10.76, 8.32], [0.69, 7.66, 1.16], [4.55, 7.06, 4.42], [5.63, 6.05, 1.23], [9.6, 6.1, 2.22], [1.68, 6.37, 9.9], [0.11, 0.44, 2.05], [8.71, 7.16, 5.51], [0.05, 2.02, 4.17], [2.04, 8.99, 8.74], [1.21, 2.26, 0.45], [10.0, 8.39, 9.62], [6.28, 5.28, 5.16], [7.19, 4.14, 1.26], [5.59, 8.97, 1.96], [10.83, 6.03, 8.03], [5.19, 3.23, 2.86], [10.48, 3.65, 2.15], [2.91, 9.16, 5.45], [7.26, 6.4, 3.06], [7.75, 8.95, 3.52], [5.56, 5.22, 7.8], [8.67, 10.28, 5.7], [9.28, 9.24, 1.24], [5.55, 9.31, 4.73]], "Si": [[10.72, 5.12, 2.79], [8.85, 10.01, 4.15]], "Ta": [[6.18, 3.14, 8.39], [9.42, 4.81, 8.92], [6.4, 10.5, 8.94], [6.51, 6.94, 8.27], [2.89, 10.07, 10.18], [7.88, 5.91, 1.36], [0.75, 2.13, 2.38], [1.09, 2.11, 9.5], [9.73, 0.23, 7.2], [10.01, 3.19, 5.36], [0.24, 9.4, 1.8], [0.66, 7.72, 8.82], [1.07, 9.03, 5.15], [2.83, 2.92, 6.67], [5.04, 7.74, 0.55], [2.19, 6.52, 0.96], [4.16, 1.34, 2.15], [5.23, 4.1, 1.06], [4.78, 0.04, 5.5], [10.26, 6.39, 6.05], [7.24, 10.21, 1.92]], "Zr": [[4.45, 5.83, 6.0], [6.76, 7.42, 4.64], [3.66, 5.0, 9.1], [3.85, 8.77, 3.52], [6.44, 3.35, 4.63]]}}, "density": {"method": "The volume that VASP's r²SCAN+rVV10 gave after the learned potential's quench.", "known_error": "It was 4% from the measured density (root mean square) in 45 oxide glasses and dense films.", "g_per_cm3": 7.03}, "thermal_conductivity": {"method": "Calculated by the harmonic theory of Allen and Feldman, in r²SCAN+rVV10 without spin, by our plane-wave PAW DFT code. That relaxed the cell's atoms again at its volume, to 0.003 eV/Å, and found its force constants by perturbation theory, at 500 eV and Γ. They were interpolated to 4×4×4 wavevectors, with the long-ranged forces of the Born charges. A mode's diffusivity sums its couplings to the others by the heat flux, and we gave that sum's delta function a Gaussian's standard deviation of 1.2 meV, which is four spacings of the lower half of the modes. The modes have Bose–Einstein statistics, and the structure is frozen at every temperature. Anharmonicity, the long free paths of sound waves, any electrons' heat and a film's interfaces are left out.", "known_error": "It usually reads low, and it failed its check on films. For about 55 bulk oxide glasses at room temperature, it gave a median 0.8 of the measured value, and 0.65 to 1.1 for eight in ten. About a quarter of those were measured as diffusivities, which we multiplied by our own heat capacities. For 19 oxide and nitride films the median was 0.8 too, but that range was 0.5 to 1.6, and it predicted the changes between one laboratory's films no better than assuming none. In–Zn and In–Ga–Zn oxides read 0.45 to 0.75, and no oxide of Hf or Zr could be checked. Other temperatures are nearly unchecked, and the cold values can be much lower still, as Si₃N₄'s was at 100 K.", "at_300_k_w_per_m_k": 0.753, "along_x_y_and_z_at_300_k_w_per_m_k": [0.785, 0.683, 0.79], "by_temperature_w_per_m_k": {"100 K": 0.386, "150 K": 0.525, "200 K": 0.625, "250 K": 0.698, "300 K": 0.753, "400 K": 0.824, "500 K": 0.866, "600 K": 0.893}}, "dielectric_response": {"method": "Perturbation theory in r²SCAN+rVV10 by our DFT code, on a shifted 2×2×2 mesh, with the ions' part from the harmonic modes at Γ. One soft mode can dominate that part in a cell.", "known_error": "These weren't themselves checked against measurements. In 356 oxide cells both constants were a median 2% above those of a method in VASP, whose static constant erred by about 25% against measured oxides. That one was 1.6 to 1.8 times too high for five of nine films with much La or Zr, and only 0.4 to 0.6 of the four highest measured constants, those of Nb₂O₅, SrTa₂O₆, LaLuO₃ and a bismuth borate.", "electronic_dielectric_constant": 4.33, "static_dielectric_constant": 19.9, "mean_born_charges_e": {"Al": 3.43, "O": -2.5, "Si": 3.79, "Ta": 6.28, "Zr": 5.33}}, "run_times": ["r²SCAN+rVV10 relaxation, perturbation theory with a field and Allen–Feldman sums in our DFT code (97 atoms): 461 s on 16 vCPUs (AMD EPYC)."]}